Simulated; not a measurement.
{"formula": "LaHBr2", "space_group": "P6_3/mmc", "property": "lattice thermal conductivity", "of": {"temperature_K": 300}, "method": {"name": "the phonons' Boltzmann equation with three-phonon, four-phonon and isotope scattering, and wave-like tunnelling between branches, on forces from r²SCAN+rVV10", "program": "The DFT code, phono3py 4.13 and FourPhonon 1.3, with our own scripts for the force constants", "known_error": "In our test of r²SCAN+rVV10 near 300 K on 14 crystals of layers or chains, and none of molecules, it was typically a factor of 1.4 from the measured value, and mostly too high. None of those was a metal or a magnet, or held hydrogen."}, "notes": ["The crystal is taken as perfectly ordered, and any mixing of its elements on one kind of site, as in a solid solution, would usually lower the conductivity, and greatly if their masses differ widely.", "The conductivity is a mean over directions, for the perfect lattice as it is at 0 K, whether or not that survives to this temperature.", "The force constants were fitted to the forces in 78 randomly displaced supercells, with Born charges found by perturbation theory with r²SCAN.", "Across weak bonds the value is the least sure: in three layered crystals, other random supercells moved it by 11 to 24%, and the ratio of the best direction to the worst by up to 37%.", "The strongest bonds set the cubic forces' share, which says little of a loosely held atom.", "The carriers' medians are weighted by the heat that each mode carries, and that of the free path needn't be the product of the other two. These medians follow whichever modes still carry the heat, so more scattering can raise them.", "The carriers' speed along a direction is only its part that way, and the figures that name no direction are of the mean.", "Branches are counted from the lowest at each wavevector.", "The phonons' mesh has 1,445 wavevectors, and a listed mode's share of the heat is that of all its equivalent wavevectors together. The modes nearest Γ also stand for the longer waves that the mesh misses, so their shares, and those of the lowest frequencies, depend on the mesh.", "Tunnelling between branches is in the conductivity, and is left out of the shares of the heat and of the medians.", "The grains' walls are taken to scatter every phonon. The values by axis within one grain include tunnelling.", "Hydrogen's zero-point motion is large, and its effect on the force constants is left out. In our test, r²SCAN gave LiH 1.5 times its measured conductivity, and NaH 3 times a pressed pellet's.", "Wavevectors q are in the reciprocal axes of the conventional cell.", "The remaining notes are on the crystal's structure and ground state.", "The gap of a halide in r²SCAN+rVV10 is typically 25 to 35% too narrow, by our tests."], "structure": {"cell": {"a": 4.096, "c": 13.96}, "sites": [["La", "2b", 0, 0, 0.25], ["H", "2c", "1/3", "2/3", 0.25], ["Br", "4f", "1/3", "2/3", 0.6103]], "relaxed_in": "r²SCAN+rVV10", "starting_structure": "a calculated one from the Materials Project"}, "values": {"conductivity_W_per_m_K": 6.4, "conductivity_by_axis_W_per_m_K": {"a": 9.0, "b": 9.0, "c": 1.2}, "isotopically_pure_conductivity_W_per_m_K": 6.5, "conductivity_in_100_nm_grains_W_per_m_K": 4.1, "conductivity_by_axis_within_one_100_nm_grain_W_per_m_K": {"a": 5.8, "b": 5.8, "c": 0.69}, "frequency_below_which_heat_is_carried_in_100_nm_grains_cm-1": {"50%": 59, "90%": 131}, "percent_of_heat_by_the_lowest_three_branches_in_100_nm_grains": 39, "lattice_thermal_diffusivity_mm2_per_s": 5.0, "isochoric_heat_capacity_MJ_per_m3_K": 1.29, "heat_carriers": {"median_free_path_nm": 40, "median_speed_km_per_s": 2.2, "median_lifetime_ps": 17, "percent_of_heat_capacity_that_carries_half_the_heat": 3.2}, "heat_carriers_along_the_best_direction": {"median_speed_km_per_s": 1.9, "median_lifetime_ps": 16, "percent_of_heat_capacity_that_carries_half_the_heat": 2.0}, "heat_carriers_along_the_worst_direction": {"median_speed_km_per_s": 1.2, "median_lifetime_ps": 41, "percent_of_heat_capacity_that_carries_half_the_heat": 0.26}, "frequency_below_which_heat_is_carried_cm-1": {"50%": 45, "90%": 105}, "percent_of_heat_by_frequency_cm-1": {"0 to 20": 11, "20 to 40": 31, "40 to 60": 23, "60 to 80": 14, "80 to 100": 8, "100 to 120": 5, "120 to 140": 2, "over 140": 5}, "percent_of_heat_by_branch": {"1": 12, "2": 14, "3": 18, "4": 16, "5": 16, "6": 11, "7 to 24": 12}, "modes_that_carry_the_most_heat": [{"branch": 4, "at": "q = (1/17, 0, 1/5)", "equivalent_wavevectors": 12, "frequency_cm-1": 24, "speed_km_per_s": 3.9, "lifetime_ps": 84, "percent_of_heat": 5.4}, {"branch": 3, "at": "q = (1/17, 0, 0)", "equivalent_wavevectors": 6, "frequency_cm-1": 23, "speed_km_per_s": 4.1, "lifetime_ps": 120, "percent_of_heat": 5.0}, {"branch": 2, "at": "q = (1/17, 0, 0)", "equivalent_wavevectors": 6, "frequency_cm-1": 14, "speed_km_per_s": 2.5, "lifetime_ps": 170, "percent_of_heat": 2.6}, {"branch": 2, "at": "q = (1/17, 0, 1/5)", "equivalent_wavevectors": 12, "frequency_cm-1": 15, "speed_km_per_s": 2.4, "lifetime_ps": 99, "percent_of_heat": 2.5}, {"branch": 5, "at": "q = (1/17, 0, 2/5)", "equivalent_wavevectors": 12, "frequency_cm-1": 27, "speed_km_per_s": 3.2, "lifetime_ps": 41, "percent_of_heat": 1.5}, {"branch": 5, "at": "q = (1/17, 1/17, 1/5)", "equivalent_wavevectors": 12, "frequency_cm-1": 40, "speed_km_per_s": 3.8, "lifetime_ps": 26, "percent_of_heat": 1.3}, {"branch": 1, "at": "q = (1/17, 0, 1/5)", "equivalent_wavevectors": 12, "frequency_cm-1": 12, "speed_km_per_s": 1.8, "lifetime_ps": 88, "percent_of_heat": 1.1}, {"branch": 5, "at": "q = (2/17, 1/17, 1/5)", "equivalent_wavevectors": 24, "frequency_cm-1": 58, "speed_km_per_s": 3.5, "lifetime_ps": 12, "percent_of_heat": 1.0}], "heat_capacity_weighted_anharmonic_linewidth_percent_of_frequency": 0.98, "cubic_forces_at_classical_thermal_displacements_percent_of_harmonic": 21, "four_phonon_percent_of_heat_carrying_phonons_scattering": 10, "tunnelling_percent_of_conductivity": 1}, "ground_state": {"method": "r²SCAN+rVV10", "program": "dft", "energy_above_hull_meV_per_atom": 0, "magnetic_order": "none"}, "notes_on_the_results": {"notes": ["The conductivity would be 13% higher without four-phonon scattering, and 4% lower in the relaxation-time approximation.", "Our own correction for the longest sound waves, which phono3py's mesh samples poorly, gives 8% of the conductivity.", "By the fitted force constants, the lowest optical mode at Γ is 19 cm⁻¹, moving the atoms mostly perpendicular to c, with 51% of its kinetic energy on Br and 48% on La; and the lowest mode of the waves that double the cell, at A, is 13 cm⁻¹, moving the atoms mostly perpendicular to c, with 52% of its kinetic energy on Br and 47% on La. Under 40 cm⁻¹ the fit can be off by tens of cm⁻¹, and can hide a weak instability. A mode can be low because its atoms are heavy, so these shares needn't show which atom is held most loosely.", "A separate calculation of its harmonic spectrum, by frozen waves, found no imaginary mode at its own wavevectors."]}, "run_times": {"this_property": ["Drawing of randomly displaced supercells: 1 s on 4 vCPUs (AMD EPYC).", "r²SCAN+rVV10 single point, 78 runs: from 9 s (24 atoms, 4 k-points) to 19 s (40 atoms, 4 k-points) on 4 vCPUs (AMD EPYC), summing to 18 min.", "r²SCAN+rVV10 single point, 4 runs: from 8 s (24 atoms, 18 k-points) to 12 s (40 atoms, 10 k-points) on 16 vCPUs (AMD EPYC), summing to 39 s.", "r²SCAN DFPT permittivity and Born charges with their ground state (8 atoms, 72 k-points, further k-points of its own for the field's response): 17 s on 4 vCPUs (Intel Xeon Platinum 8488C).", "phono3py and FourPhonon, phonon Boltzmann transport with three-phonon scattering and randomly sampled four-phonon processes, after a fit of force constants to given forces (8 atoms, 1,445 three-phonon q-points): 2.8 min on 16 vCPUs (AMD EPYC).", "Together these used 2.1 vCPU-hours."]}}